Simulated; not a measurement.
{"material": "amorphous SiO₂/largely crystalline HfO₂ with an oxide layer of 75% Ce and 25% Nb", "family": "dipole layers between amorphous silica and largely crystalline hafnia", "design": {"dopant": "Nb", "codopant": "Ce", "share": 75}, "added_cations_1e14_per_cm2": {"Ce": 5.44, "Nb": 1.81}, "method": "Learned potentials made this structure. NEP89 quenched the two films, and PET-MAD relaxed them, and then, with every mass set to 25 u, melted the middle of the stack at 5000 K, held it at 3200 K for 4.5 ps, cooled it to 1400 K in 9 ps and then to 100 K, and relaxed it. r²SCAN at 500 eV (PAW, Γ point, dipole correction) then relaxed it for up to 12 steps, towards 0.12 eV/Å. Atoms tagged 0 stayed where the potentials put them, and those tagged 2 moved as one body. The undoped stacks' and crystalline oxides' values were calculated beforehand in the DFT code, with the same PAW files. A threshold shift is the vacuum step of a blank, which is the same stack with a layer of HfO₂, less this stack's.", "check_against_measurements": "This method missed its check: for six elements, differences between mean shifts were 0.32 V off, where 0.25 was allowed and predicting no change gives 0.44. That supports a large change's direction, and not its size. The other quantities are unchecked. No measured shift was compared for Ce. No measured shift was compared for Nb.", "limits": "There is no silicon channel, gate metal or fixed charge, and the layer was put at the interface by hand. The potentials have no explicit long-range electrostatics. PET-MAD's energies favour large dipoles more than r²SCAN's do, so it probably exaggerates differences between layers. The slab's free faces can set its gap. The melt's height is fixed by an assumed volume for each oxide, which the added thickness mostly repeats.", "note": "This is one small glass. Its step scatters from glass to glass by 0.6 to 1.2 V, depending on the layer, so only the mean of many is a prediction. A state's shares are as the DFT code divides it among the atoms, and another division would give other shares.", "zero_of_the_shifts": "The blank only adds HfO₂ to HfO₂, which should shift nothing, yet its vacuum step lies 0.26 ± 0.05 V from that of the stack with no layer, for an unknown cause. So the zero of these shifts is unsure by about that much, and those from the blank were mostly more negative than the measured ones.", "threshold_shift_of_all_cells_V": {"mean": -0.548, "standard_error": 0.058, "cells": 121, "mean_from_the_stack_with_no_layer": -0.285}, "r2SCAN": {"vacuum_step_hafnia_less_silica_eV": 0.458, "slab_gap_eV": 0.511, "highest_filled_state_shares": {"O": 0.95, "Si": 0.0, "Hf": 0.04, "Ce": 0.01, "Nb": 0.0}, "lowest_empty_state_shares": {"O": 0.03, "Si": 0.0, "Hf": 0.0, "Ce": 0.96, "Nb": 0.0}, "threshold_shift_V": -1.206, "largest_force_left_eV_per_angstrom": 0.988, "dopants": {"Ce": {"effective_coordination_number": 5.17, "oxygen_bond_angstrom": 2.209, "share_of_its_oxygens_on_Si": 0.22, "share_of_its_oxygens_on_Hf": 0.7}, "Nb": {"effective_coordination_number": 5.68, "oxygen_bond_angstrom": 1.968, "share_of_its_oxygens_on_Si": 0.25, "share_of_its_oxygens_on_Hf": 0.58}}, "Si_O_Si_bridges": 42, "oxygens_on_one_Si": 11, "O_O_bonds": 0}, "structure_from_the_learned_potentials": {"cell_angstrom": [10.5, 10.5, 29.0], "elements": "O Si Si O Si Si O O O O O O O O Si Si O Si O O Si O Si O O O O O O O O O Si Si Si Si O Si O O O O O O O O O Si Si Si O O Si O Si Si Si O O Si O Si O O O O O O O O Si O O O O Hf O Hf Hf O O Hf O O Hf O O O O O O O O O Hf O O O O Hf Hf O Hf Hf Hf O O Hf O Hf O O Hf Hf Hf O Hf O Hf Hf O Hf O O O O O O O O O O O O Hf O O Hf O O Hf Hf O O Ce O O O O O Ce O O Ce O Nb O Ce O Nb O O Ce O O O Ce O O", "tags": "0011110101001001111010101000011110000011100111111000010001011110000010012121122121112112222211121212122112222122222112121111111221211112222112121111111111111111111111111", "positions_angstrom": [[3.792, 8.636, 7.427], [7.759, 6.128, 5.694], [9.519, 0.978, 9.007], [5.716, 9.342, 12.062], [0.017, 8.725, 8.7], [2.21, 9.584, 10.84], [2.529, 9.743, 5.498], [3.895, 5.01, 9.543], [0.84, 8.974, 7.301], [9.744, 7.328, 8.788], [9.82, 1.981, 7.829], [0.315, 0.647, 5.809], [0.924, 8.996, 10.024], [5.934, 2.507, 5.403], [5.158, 8.145, 8.168], [5.763, 0.436, 11.696], [8.788, 0.209, 14.17], [3.189, 1.163, 8.812], [4.32, 0.895, 12.262], [5.305, 6.587, 7.786], [8.891, 3.914, 13.479], [7.894, 6.068, 7.305], [2.96, 0.766, 13.151], [7.062, 10.428, 5.358], [6.942, 2.905, 9.575], [6.581, 5.103, 5.246], [7.075, 1.338, 7.556], [5.059, 8.904, 5.12], [7.426, 7.683, 5.285], [5.156, 8.298, 9.745], [3.179, 8.464, 11.45], [6.008, 0.592, 10.089], [7.648, 4.13, 10.507], [0.003, 4.905, 5.833], [1.467, 10.311, 6.582], [2.9, 5.617, 5.627], [6.392, 8.9, 7.425], [5.436, 4.038, 5.711], [4.33, 3.517, 11.529], [3.338, 5.238, 13.288], [9.682, 1.452, 10.454], [0.161, 3.307, 5.679], [8.515, 2.015, 5.507], [6.497, 5.002, 11.114], [1.804, 0.105, 12.057], [10.489, 3.493, 13.495], [2.777, 2.499, 9.605], [7.545, 1.212, 13.927], [6.121, 1.656, 8.867], [7.073, 1.446, 5.937], [10.377, 5.223, 7.432], [4.625, 1.343, 8.135], [3.629, 8.592, 5.791], [8.691, 4.922, 9.497], [6.535, 8.962, 5.786], [9.963, 1.967, 6.209], [4.356, 5.309, 8.051], [8.648, 3.762, 11.806], [9.2, 5.596, 5.112], [3.193, 3.853, 10.454], [3.122, 10.407, 9.797], [4.792, 8.217, 11.322], [9.378, 9.941, 8.663], [1.372, 5.433, 5.159], [4.016, 4.548, 5.04], [2.956, 5.472, 7.252], [5.168, 4.098, 7.326], [2.117, 0.875, 7.656], [8.056, 2.721, 14.176], [3.246, 7.139, 5.219], [9.157, 5.873, 8.284], [5.572, 1.351, 18.245], [4.118, 7.523, 23.96], [5.535, 3.886, 18.383], [0.621, 10.337, 23.915], [5.902, 10.492, 19.859], [4.05, 1.335, 20.262], [0.62, 3.717, 22.425], [4.121, 8.969, 22.438], [7.758, 6.663, 16.553], [5.872, 5.132, 21.944], [2.271, 0.119, 19.893], [4.09, 9.24, 20.254], [4.112, 3.935, 20.353], [4.12, 3.716, 22.428], [9.362, 3.902, 18.205], [9.351, 9.008, 18.354], [5.872, 10.382, 21.954], [0.62, 5.083, 23.9], [7.618, 10.336, 23.915], [7.622, 5.084, 23.9], [2.37, 5.131, 21.944], [7.593, 4.01, 20.232], [5.882, 9.038, 18.46], [2.339, 5.313, 19.837], [7.618, 2.279, 23.956], [2.288, 9.232, 18.429], [7.618, 7.524, 23.959], [2.564, 3.778, 18.443], [5.869, 6.379, 23.53], [7.529, 7.862, 18.165], [4.118, 2.277, 23.958], [0.62, 8.97, 22.441], [4.073, 7.919, 18.57], [5.942, 5.584, 15.986], [2.371, 2.602, 22.143], [9.37, 7.856, 22.149], [7.62, 8.97, 22.439], [9.369, 10.383, 21.959], [5.874, 5.361, 19.792], [5.869, 7.856, 22.147], [2.369, 10.383, 21.956], [9.369, 6.377, 23.53], [9.368, 1.135, 23.54], [2.37, 6.378, 23.53], [2.368, 6.698, 18.275], [9.469, 5.248, 19.804], [0.62, 2.279, 23.955], [9.3, 0.045, 19.769], [5.869, 1.131, 23.537], [4.059, 5.057, 16.102], [9.131, 5.167, 16.43], [0.501, 4.29, 16.23], [0.569, 1.191, 19.624], [7.508, 9.227, 16.423], [3.966, 8.906, 16.627], [0.682, 0.87, 16.209], [9.369, 2.604, 22.145], [4.124, 10.335, 23.912], [0.825, 8.786, 16.427], [4.121, 5.082, 23.901], [5.63, 6.573, 17.969], [0.626, 4.029, 20.271], [0.591, 9.226, 20.295], [2.319, 10.154, 16.47], [9.371, 5.131, 21.943], [5.868, 2.603, 22.144], [7.619, 3.718, 22.426], [2.37, 7.857, 22.148], [4.156, 6.469, 20.074], [0.671, 7.86, 18.594], [2.37, 1.134, 23.538], [7.596, 1.223, 19.957], [0.62, 7.523, 23.959], [9.448, 10.041, 16.145], [2.763, 1.145, 18.087], [9.091, 1.13, 17.829], [0.62, 6.532, 20.144], [7.392, 4.111, 16.529], [5.96, 4.654, 14.067], [0.676, 2.59, 11.82], [9.819, 6.404, 17.996], [7.01, 1.162, 12.375], [0.789, 2.582, 17.674], [7.653, 6.463, 19.665], [5.044, 5.049, 12.559], [8.835, 5.231, 14.372], [5.587, 9.272, 15.239], [1.732, 4.237, 11.011], [4.098, 2.587, 18.831], [5.674, 7.308, 14.935], [2.322, 2.237, 13.276], [2.481, 4.188, 15.032], [5.114, 6.888, 12.077], [7.623, 9.246, 20.299], [6.293, 0.801, 14.862], [7.471, 2.649, 18.246], [2.603, 2.551, 16.07], [3.136, 10.393, 14.498]]}, "structure_after_r2SCAN": {"cell_angstrom": [10.5, 10.5, 29.0], "elements": "O Si Si O Si Si O O O O O O O O Si Si O Si O O Si O Si O O O O O O O O O Si Si Si Si O Si O O O O O O O O O Si Si Si O O Si O Si Si Si O O Si O Si O O O O O O O O Si O O O O Hf O Hf Hf O O Hf O O Hf O O O O O O O O O Hf O O O O Hf Hf O Hf Hf Hf O O Hf O Hf O O Hf Hf Hf O Hf O Hf Hf O Hf O O O O O O O O O O O O Hf O O Hf O O Hf Hf O O Ce O O O O O Ce O O Ce O Nb O Ce O Nb O O Ce O O O Ce O O", "tags": "0011110101001001111010101000011110000011100111111000010001011110000010012121122121112112222211121212122112222122222112121111111221211112222112121111111111111111111111111", "positions_angstrom": [[3.792, 8.636, 7.427], [7.759, 6.128, 5.694], [9.534, 0.985, 9.026], [5.694, 9.276, 12.016], [0.018, 8.73, 8.701], [2.198, 9.618, 10.836], [2.529, 9.743, 5.498], [3.902, 5.044, 9.548], [0.84, 8.974, 7.301], [9.751, 7.33, 8.781], [9.82, 1.981, 7.829], [0.315, 0.647, 5.809], [0.915, 9.034, 10.019], [5.934, 2.507, 5.403], [5.158, 8.145, 8.168], [5.745, 0.368, 11.672], [8.954, 0.234, 13.952], [3.183, 1.183, 8.804], [4.334, 0.856, 12.305], [5.305, 6.587, 7.786], [8.842, 3.905, 13.39], [7.894, 6.068, 7.305], [2.962, 0.742, 13.172], [7.062, 10.428, 5.358], [6.936, 2.886, 9.572], [6.581, 5.103, 5.246], [7.075, 1.338, 7.556], [5.059, 8.904, 5.12], [7.426, 7.683, 5.285], [5.125, 8.24, 9.747], [3.14, 8.481, 11.444], [5.98, 0.552, 10.066], [7.605, 4.136, 10.497], [0.003, 4.905, 5.833], [1.467, 10.311, 6.582], [2.9, 5.617, 5.627], [6.392, 8.9, 7.425], [5.436, 4.038, 5.711], [4.266, 3.448, 11.48], [3.255, 4.983, 13.417], [9.824, 1.431, 10.482], [0.161, 3.307, 5.679], [8.515, 2.015, 5.507], [6.452, 4.953, 11.168], [1.809, 0.164, 12.044], [10.434, 3.457, 13.502], [2.736, 2.544, 9.525], [7.629, 1.149, 13.827], [6.123, 1.636, 8.866], [7.073, 1.446, 5.937], [10.377, 5.223, 7.432], [4.625, 1.343, 8.135], [3.629, 8.592, 5.791], [8.637, 4.941, 9.482], [6.535, 8.962, 5.786], [9.963, 1.967, 6.209], [4.356, 5.309, 8.051], [8.672, 3.748, 11.73], [9.2, 5.596, 5.112], [3.167, 3.868, 10.402], [3.122, 10.445, 9.809], [4.736, 8.148, 11.322], [9.374, 9.942, 8.65], [1.372, 5.433, 5.159], [4.016, 4.548, 5.04], [2.956, 5.472, 7.252], [5.168, 4.098, 7.326], [2.117, 0.875, 7.656], [8.02, 2.701, 14.055], [3.246, 7.139, 5.219], [9.157, 5.873, 8.284], [5.45, 1.19, 18.015], [3.918, 7.352, 23.786], [5.386, 3.8, 18.143], [0.421, 10.166, 23.741], [5.685, 10.399, 19.675], [3.876, 1.169, 19.934], [0.42, 3.547, 22.251], [3.921, 8.798, 22.264], [7.635, 6.518, 16.529], [5.672, 4.962, 21.77], [2.103, -0.002, 19.759], [3.93, 9.076, 20.085], [3.881, 3.748, 20.097], [3.919, 3.546, 22.253], [9.12, 3.831, 18.106], [9.225, 8.909, 18.222], [5.672, 10.212, 21.78], [0.419, 4.912, 23.726], [7.418, 10.166, 23.74], [7.422, 4.913, 23.726], [2.17, 4.96, 21.77], [7.353, 3.844, 20.073], [5.722, 8.991, 18.2], [2.205, 5.162, 19.653], [7.417, 2.108, 23.782], [2.109, 9.116, 18.301], [7.417, 7.353, 23.785], [2.351, 3.719, 18.142], [5.669, 6.208, 23.356], [7.383, 7.804, 18.093], [3.918, 2.106, 23.784], [0.42, 8.8, 22.266], [3.9, 7.782, 18.43], [5.886, 5.55, 15.932], [2.171, 2.432, 21.969], [9.17, 7.685, 21.974], [7.42, 8.799, 22.265], [9.169, 10.212, 21.784], [5.698, 5.194, 19.638], [5.669, 7.685, 21.973], [2.169, 10.213, 21.782], [9.169, 6.207, 23.356], [9.168, 0.965, 23.365], [2.169, 6.208, 23.356], [2.199, 6.593, 18.145], [9.276, 5.175, 19.666], [0.42, 2.108, 23.781], [9.097, -0.098, 19.65], [5.669, 0.961, 23.363], [3.908, 5.211, 16.111], [9.043, 5.043, 16.317], [0.337, 4.073, 16.183], [0.342, 1.052, 19.642], [7.498, 9.049, 16.306], [3.77, 8.806, 16.533], [0.684, 0.984, 16.025], [9.169, 2.433, 21.971], [3.924, 10.164, 23.738], [0.653, 8.833, 16.259], [3.921, 4.912, 23.726], [5.506, 6.504, 17.894], [0.444, 3.846, 20.029], [0.419, 9.07, 20.157], [2.164, 10.126, 16.378], [9.17, 4.96, 21.769], [5.668, 2.433, 21.97], [7.418, 3.547, 22.252], [2.17, 7.686, 21.974], [3.972, 6.308, 19.928], [0.51, 7.74, 18.509], [2.17, 0.963, 23.364], [7.4, 1.061, 19.77], [0.42, 7.352, 23.785], [9.376, 10.084, 15.995], [2.385, 1.072, 17.971], [9.008, 1.067, 17.726], [0.454, 6.384, 20.035], [7.295, 4.001, 16.351], [5.859, 4.554, 14.07], [0.77, 2.634, 11.904], [9.734, 6.279, 17.855], [7.02, 1.078, 12.311], [0.468, 2.502, 17.824], [7.509, 6.318, 19.541], [4.9, 4.974, 12.602], [8.754, 5.226, 14.262], [5.533, 9.249, 15.403], [1.716, 4.277, 10.969], [3.899, 2.448, 18.402], [5.648, 7.284, 14.894], [2.355, 2.204, 13.46], [2.572, 3.953, 15.347], [4.961, 6.82, 12.114], [7.435, 9.061, 20.11], [6.519, 0.699, 14.893], [7.247, 2.527, 18.033], [3.578, 2.441, 16.378], [3.101, 10.337, 14.485]]}, "run_times": ["melt and quench of 2 cells with the learned potential PET-MAD, 64 runs (169 atoms): 2,095 to 5,695 s each on 4 vCPUs (AMD EPYC, Intel Xeon).", "r²SCAN relaxation, 127 runs (169 atoms): 546 to 6,864 s each on 16 vCPUs (AMD EPYC, Intel Xeon).", "HSE06 single point, 4 runs (169 atoms): 672 to 1,962 s each on 16 vCPUs (AMD EPYC, Intel Xeon).", "r²SCAN relaxation, with no result as it passed its time limit: 21,604 s on 16 vCPUs (Intel Xeon)."]}